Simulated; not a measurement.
{"material": "amorphous Si₀.₈Ta₀.₂O₂.₁ on GaSb", "family": "amorphous insulators on silicon, germanium and other cubic channels", "design": {"channel": "GaSb", "host": "Si", "guest": "Ta", "share": 0.2, "nitrogen": 0}, "what": "one cell of amorphous Si₀.₈Ta₀.₂O₂.₁", "formula": "Ta8O84Si32", "method": "Quenched from the melt with the learned potential PET-MAD, which also gave the vibrations, and relaxed with its cell in r²SCAN (our DFT code). The gap with vibrations is from one snapshot, so its difference from the gap at rest is noisy. A gap is at Γ. It passes over one filled level for every 20 anions, and up to as many empty ones that are spread over fewer than ten atoms. The optical permittivity is from r²SCAN in VASP.", "check_against_measurements": {"summary": "This method failed its check, against internal photoemission from one group on 12 channels and photoemission from seven groups on silicon. Between channels, a change in the insulator's conduction edge over the channel's valence edge was 0.68 eV off (root mean square), where 0.5 was allowed and predicting no change gives 0.70. A change of insulator was 0.69 eV off for electrons, against 0.64, and 0.87 for holes, against 0.92. Without silica, both were about twice as far off as predicting no change. Against internal photoemission, the conduction edges of insulators other than silica lay 0.5 eV too low on silicon, on average, and 0.5 eV too high on germanium. Barriers for holes were 0.7 eV too high on average, and Al₂O₃'s and HfO₂'s on silicon 0.9 to 2.3 eV too high. Nine of the alloy channels weren't compared, SiGe among them. The channel's gap, which the barrier for electrons subtracts, is unchecked, as are the density, the permittivity and the bonds.", "properties": {}}, "caveats": ["By our own rule, a cell is partly crystallised if its cations' strongest Bragg peak is over half a perfect crystal's. Glassy ones have 0.15 to 0.4 of it, and some lie between.", "The hybrid's gaps of these glasses can miss those of real films by about 2 eV either way. Silica's is 9.9 eV against a measured 8.9 (Afanas'ev and Stesmans, 2000)."], "quench_ps": 13.8, "partly_crystallised": false, "density_g_cm3": 3.354, "optical_permittivity_zz": 2.531, "gap_ev": {"r2scan": 4.917, "hse06": 6.075, "dielectric_dependent_pbe0": 8.295, "dielectric_dependent_pbe0_with_vibrations": 7.857}, "cations": {"Si": {"anions_around": 4.0, "median_bond_angstrom": 1.623}, "Ta": {"anions_around": 5.375, "median_bond_angstrom": 1.935}}, "largest_force_left_ev_angstrom": 0.023, "structure_from_learned_potential": {"lattice_angstrom": [[12.322, 0.0, 0.0], [0.0, 12.322, 0.0], [0.0, 0.0, 12.322]], "sites_fractional": [["O", 0.3774, 0.9141, 0.2502], ["O", 0.2015, 0.2639, 0.5776], ["O", 0.9417, 0.658, 0.4512], ["Ta", 0.262, 0.6889, 0.6131], ["O", 0.2254, 0.7019, 0.8218], ["Si", 0.9267, 0.9666, 0.3487], ["Si", 0.8334, 0.5912, 0.4842], ["O", 0.7663, 0.7134, 0.9717], ["O", 0.1924, 0.7668, 0.014], ["O", 0.4124, 0.0211, 0.682], ["Si", 0.1558, 0.0471, 0.3607], ["Si", 0.6071, 0.4955, 0.791], ["O", 0.5631, 0.3993, 0.309], ["Ta", 0.889, 0.6941, 0.3019], ["O", 0.8703, 0.2562, 0.5446], ["O", 0.9364, 0.0819, 0.09], ["Si", 0.5327, 0.8389, 0.4058], ["O", 0.4027, 0.6578, 0.6689], ["Si", 0.0633, 0.5427, 0.1857], ["O", 0.0288, 0.3427, 0.0003], ["O", 0.4358, 0.763, 0.1053], ["Si", 0.7525, 0.7952, 0.0798], ["Si", 0.6777, 0.3821, 0.9798], ["O", 0.1004, 0.9534, 0.0303], ["Si", 0.424, 0.1449, 0.7332], ["Si", 0.3994, 0.6494, 0.1485], ["Si", 0.8287, 0.0249, 0.1375], ["O", 0.8965, 0.5395, 0.9462], ["O", 0.3531, 0.1039, 0.4702], ["O", 0.0201, 0.266, 0.2022], ["O", 0.2044, 0.0484, 0.6335], ["O", 0.2055, 0.9527, 0.4387], ["Si", 0.8049, 0.2011, 0.6434], ["O", 0.6097, 0.7503, 0.6827], ["O", 0.0734, 0.8454, 0.8513], ["O", 0.0864, 0.1779, 0.74], ["O", 0.7923, 0.8641, 0.6198], ["Si", 0.1458, 0.2734, 0.4591], ["O", 0.2069, 0.3227, 0.1353], ["O", 0.6339, 0.8431, 0.0832], ["O", 0.1789, 0.5516, 0.6579], ["O", 0.7982, 0.7195, 0.1778], ["Si", 0.1612, 0.8751, 0.9471], ["Si", 0.7687, 0.5871, 0.9408], ["Si", 0.2381, 0.3826, 0.2497], ["Si", 0.3614, 0.651, 0.3794], ["O", 0.1592, 0.4886, 0.2554], ["Ta", 0.3147, 0.9807, 0.5493], ["O", 0.3196, 0.6633, 0.2546], ["O", 0.7956, 0.3416, 0.9211], ["O", 0.175, 0.5031, 0.869], ["O", 0.6724, 0.2287, 0.2861], ["O", 0.5832, 0.4379, 0.6732], ["O", 0.0468, 0.9965, 0.3059], ["O", 0.1307, 0.7703, 0.6486], ["Si", 0.0345, 0.0631, 0.0083], ["O", 0.8278, 0.9061, 0.0798], ["Si", 0.914, 0.3584, 0.4758], ["Si", 0.4634, 0.4755, 0.2802], ["Ta", 0.9336, 0.4021, 0.9013], ["O", 0.0299, 0.6384, 0.7852], ["O", 0.0211, 0.6551, 0.2361], ["O", 0.6356, 0.8202, 0.4859], ["O", 0.7029, 0.2724, 0.6765], ["O", 0.1054, 0.5675, 0.0634], ["O", 0.2649, 0.9367, 0.8895], ["Si", 0.9174, 0.3455, 0.2264], ["O", 0.6359, 0.2974, 0.0701], ["O", 0.9052, 0.8386, 0.3334], ["O", 0.7693, 0.0789, 0.61], ["O", 0.7582, 0.6563, 0.5701], ["O", 0.5972, 0.2998, 0.4915], ["O", 0.4645, 0.9494, 0.4379], ["Ta", 0.4029, 0.0576, 0.32], ["O", 0.0072, 0.4297, 0.7682], ["O", 0.2229, 0.3204, 0.3638], ["O", 0.7784, 0.597, 0.3621], ["Si", 0.1065, 0.7459, 0.7736], ["Si", 0.0959, 0.2705, 0.0945], ["O", 0.3361, 0.5883, 0.045], ["O", 0.9872, 0.065, 0.8866], ["Si", 0.6994, 0.7732, 0.5894], ["O", 0.53, 0.5997, 0.8138], ["O", 0.471, 0.2027, 0.3389], ["O", 0.4944, 0.5666, 0.1892], ["O", 0.3036, 0.1971, 0.7483], ["O", 0.5131, 0.0498, 0.2044], ["Si", 0.5005, 0.7079, 0.7428], ["Si", 0.199, 0.1734, 0.6727], ["O", 0.0446, 0.3567, 0.476], ["Ta", 0.4154, 0.952, 0.8672], ["Si", 0.1019, 0.5271, 0.7601], ["Si", 0.98, 0.1052, 0.7635], ["Si", 0.5733, 0.2782, 0.3602], ["O", 0.1074, 0.1528, 0.4252], ["O", 0.3233, 0.8305, 0.59], ["O", 0.8784, 0.3456, 0.3501], ["O", 0.5914, 0.3991, 0.8817], ["Si", 0.5903, 0.3129, 0.623], ["O", 0.8393, 0.0232, 0.2689], ["O", 0.4968, 0.2338, 0.6711], ["Si", 0.7089, 0.2304, 0.1603], ["O", 0.2615, 0.6539, 0.4658], ["O", 0.3634, 0.4075, 0.2303], ["O", 0.9057, 0.9889, 0.4757], ["O", 0.5824, 0.8464, 0.2857], ["O", 0.9513, 0.0039, 0.6835], ["Si", 0.8541, 0.9781, 0.5957], ["O", 0.2529, 0.0868, 0.2791], ["O", 0.9553, 0.4657, 0.1865], ["O", 0.4192, 0.5331, 0.3902], ["O", 0.4609, 0.9489, 0.0039], ["Ta", 0.503, 0.899, 0.1593], ["O", 0.8598, 0.4684, 0.525], ["O", 0.7287, 0.5494, 0.8184], ["Ta", 0.2124, 0.6197, 0.9667], ["O", 0.4617, 0.8141, 0.8129], ["O", 0.82, 0.3027, 0.1525], ["O", 0.4508, 0.7376, 0.4162], ["O", 0.7298, 0.1087, 0.1138], ["O", 0.1197, 0.1602, 0.0315], ["O", 0.7051, 0.505, 0.0239], ["O", 0.465, 0.1013, 0.8518], ["O", 0.8817, 0.1939, 0.7514]]}, "structure_after_r2scan": {"lattice_angstrom": [[12.476, -0.302, -0.018], [-0.302, 12.13, -0.107], [-0.018, -0.107, 12.082]], "sites_fractional": [["O", 0.3919, 0.8966, 0.249], ["O", 0.2108, 0.2728, 0.5761], ["O", 0.947, 0.6559, 0.4486], ["Ta", 0.2624, 0.6768, 0.6138], ["O", 0.2242, 0.6975, 0.8136], ["Si", 0.9183, 0.9683, 0.3507], ["Si", 0.8389, 0.5891, 0.4881], ["O", 0.7837, 0.7056, 0.9659], ["O", 0.1863, 0.7623, 0.0124], ["O", 0.3892, 0.023, 0.6997], ["Si", 0.1506, 0.0385, 0.3656], ["Si", 0.6001, 0.4964, 0.7922], ["O", 0.557, 0.3929, 0.2978], ["Ta", 0.8856, 0.6918, 0.3001], ["O", 0.8719, 0.2544, 0.5562], ["O", 0.9377, 0.0847, 0.0894], ["Si", 0.5602, 0.8462, 0.3967], ["O", 0.4021, 0.6518, 0.6665], ["Si", 0.0599, 0.5552, 0.19], ["O", 0.0138, 0.3294, 0.99], ["O", 0.4363, 0.7581, 0.0847], ["Si", 0.7559, 0.7872, 0.073], ["Si", 0.6678, 0.3762, 0.9779], ["O", 0.098, 0.9524, 0.0325], ["Si", 0.4192, 0.1519, 0.7423], ["Si", 0.4032, 0.6447, 0.1387], ["Si", 0.8288, 0.0251, 0.1347], ["O", 0.8944, 0.5177, 0.9325], ["O", 0.3598, 0.0544, 0.4817], ["O", 0.0138, 0.2755, 0.2022], ["O", 0.1874, 0.0627, 0.6537], ["O", 0.1724, 0.9457, 0.4586], ["Si", 0.8024, 0.2081, 0.6576], ["O", 0.609, 0.7496, 0.6724], ["O", 0.0804, 0.8461, 0.8448], ["O", 0.0881, 0.2105, 0.7474], ["O", 0.7979, 0.8682, 0.63], ["Si", 0.1448, 0.2775, 0.4601], ["O", 0.1937, 0.3501, 0.1287], ["O", 0.638, 0.8295, 0.0648], ["O", 0.169, 0.5427, 0.6494], ["O", 0.7939, 0.7134, 0.1758], ["Si", 0.1615, 0.8748, 0.9496], ["Si", 0.7761, 0.5762, 0.9362], ["Si", 0.2294, 0.4021, 0.25], ["Si", 0.3825, 0.6605, 0.3811], ["O", 0.1556, 0.509, 0.2635], ["Ta", 0.2784, 0.9696, 0.5716], ["O", 0.3384, 0.6653, 0.2545], ["O", 0.7756, 0.3291, 0.9146], ["O", 0.163, 0.4953, 0.8622], ["O", 0.6652, 0.2227, 0.2844], ["O", 0.577, 0.4382, 0.6709], ["O", 0.0388, 0.9933, 0.3055], ["O", 0.1326, 0.7641, 0.6395], ["Si", 0.0389, 0.0645, 0.0134], ["O", 0.8294, 0.9035, 0.0774], ["Si", 0.9161, 0.3572, 0.484], ["Si", 0.4694, 0.4801, 0.2743], ["Ta", 0.9186, 0.3752, 0.8836], ["O", 0.0272, 0.6342, 0.7818], ["O", 0.0202, 0.6733, 0.2304], ["O", 0.661, 0.8162, 0.4742], ["O", 0.7022, 0.2802, 0.6821], ["O", 0.0969, 0.5631, 0.0619], ["O", 0.2706, 0.9368, 0.9015], ["Si", 0.9119, 0.3493, 0.2306], ["O", 0.6282, 0.2887, 0.0697], ["O", 0.8889, 0.8376, 0.3439], ["O", 0.766, 0.081, 0.6321], ["O", 0.7683, 0.6568, 0.5764], ["O", 0.6013, 0.3021, 0.4885], ["O", 0.5244, 0.9709, 0.4147], ["Ta", 0.4166, 0.039, 0.3215], ["O", 0.9928, 0.4223, 0.7524], ["O", 0.2128, 0.3302, 0.3596], ["O", 0.7795, 0.5888, 0.3659], ["Si", 0.1079, 0.7426, 0.767], ["Si", 0.0876, 0.2798, 0.0918], ["O", 0.3252, 0.5795, 0.0431], ["O", 0.9985, 0.0728, 0.8872], ["Si", 0.7083, 0.7722, 0.5883], ["O", 0.5302, 0.6038, 0.8147], ["O", 0.4642, 0.1957, 0.3467], ["O", 0.4984, 0.5633, 0.1721], ["O", 0.3076, 0.2157, 0.7559], ["O", 0.5197, 0.0432, 0.1969], ["Si", 0.5019, 0.7088, 0.7387], ["Si", 0.2002, 0.1932, 0.6819], ["O", 0.0449, 0.3551, 0.485], ["Ta", 0.417, 0.9556, 0.8644], ["Si", 0.0895, 0.5194, 0.7529], ["Si", 0.9869, 0.125, 0.7685], ["Si", 0.5695, 0.2752, 0.3573], ["O", 0.1112, 0.1519, 0.426], ["O", 0.322, 0.8275, 0.6005], ["O", 0.8772, 0.3394, 0.3574], ["O", 0.578, 0.3995, 0.884], ["Si", 0.5908, 0.3125, 0.622], ["O", 0.8356, 0.0246, 0.2686], ["O", 0.4978, 0.2265, 0.6656], ["Si", 0.7043, 0.2258, 0.1573], ["O", 0.279, 0.646, 0.4634], ["O", 0.3554, 0.4223, 0.2373], ["O", 0.8952, 0.0031, 0.4775], ["O", 0.5953, 0.8304, 0.2692], ["O", 0.9546, 0.0269, 0.6818], ["Si", 0.8525, 0.988, 0.6021], ["O", 0.2582, 0.0604, 0.2934], ["O", 0.9499, 0.476, 0.2006], ["O", 0.451, 0.5503, 0.3876], ["O", 0.4784, 0.9514, 0.9976], ["Ta", 0.5151, 0.8906, 0.1473], ["O", 0.8652, 0.468, 0.5337], ["O", 0.7244, 0.5447, 0.8138], ["Ta", 0.205, 0.6135, 0.9638], ["O", 0.4631, 0.8185, 0.8045], ["O", 0.814, 0.3056, 0.1537], ["O", 0.4589, 0.7615, 0.4252], ["O", 0.7315, 0.1047, 0.1076], ["O", 0.1249, 0.1643, 0.0439], ["O", 0.7081, 0.4994, 0.0242], ["O", 0.4668, 0.1127, 0.8594], ["O", 0.8858, 0.2136, 0.769]]}, "run_times": ["r²SCAN and HSE06 on the channel's crystal in our DFT code (8 atoms): 64 s on 16 vCPUs (AMD EPYC).", "melt, quench and vibrations of the glass with PET-MAD, 6 runs (124 atoms): 1,035 to 2,204 s each on 4 vCPUs (AMD EPYC, Intel Xeon).", "r²SCAN relaxation of the glass in our DFT code, 6 runs (124 atoms): 179 to 843 s each on 16 vCPUs (AMD EPYC).", "levels of the glass in our DFT code, once with HSE06 and twice with dielectric-dependent PBE0, 6 runs (124 atoms): 319 to 1,192 s each on 16 vCPUs (AMD EPYC, Intel Xeon).", "melt and quench of the insulator on the channel with PET-MAD, 10 runs (255 atoms): 961 to 4,937 s each on 16 vCPUs (AMD EPYC, Intel Xeon).", "r²SCAN relaxation of the stack in our DFT code, 10 runs (255 atoms): 377 to 817 s each on 16 vCPUs (AMD EPYC, Intel Xeon)."]}